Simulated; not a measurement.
{"formula": "Cs2CrCl4", "space_group": "I4/mmm", "property": "electric field gradients and quadrupole couplings", "method": {"name": "r²SCAN+U+rVV10 (U = 1 eV on Cr)", "program": "dft", "known_error": "In our tests on 74 crystals, none a known magnet or with a U, 83 quadrupole couplings lay typically 10% from the measured ones, but small ones can be far off, and in four salts with nearly degenerate d orbitals Fe's Mössbauer splittings were mostly 1.6 to 3 times too large."}, "notes": ["The gradients are for atoms at rest. Vzz is the tensor's principal value of largest size. A coupling is the size of eQVzz/h, for the isotope's tabulated quadrupole moment Q (Stone, IAEA, INDC(NDS)-0833, 2021). A site's number counts its element's sites in the structure's order.", "The gradients are those of the magnetic state, whose order, uneven filling of the orbitals or slight distortion can give a site a gradient or an asymmetry that the structure's symmetry forbids. Where it makes a site's atoms differ, the largest is given. An NQR line leaves out the hyperfine field of that order, which would split it.", "The remaining notes are on the crystal's structure and ground state.", "A real form can lie above another if it is made at high pressure or temperature. DFT can also misrank two forms, as r²SCAN puts rutile above anatase, and hcp Co above bcc.", "r²SCAN+U+rVV10 can choose the wrong magnetic order, or give one to a crystal that really has none."], "caution": "Some of these results are doubtful; see the notes after them.", "values": {"sites": {"Cs": {"Vzz_1e21_V_per_m2": -0.23, "asymmetry": 0.0, "isotope": "133Cs", "quadrupole_coupling_size_MHz": 0.019, "highest_NQR_line_MHz": 0.004}, "Cr": {"Vzz_1e21_V_per_m2": 5.09, "asymmetry": 0.0, "isotope": "53Cr", "quadrupole_coupling_size_MHz": 18.4, "highest_NQR_line_MHz": 9.22}, "Cl1": {"Vzz_1e21_V_per_m2": 10.8, "asymmetry": 0.1, "Vzz_axis": "at right angles to c (towards a neighbouring Cr)", "isotope": "35Cl", "quadrupole_coupling_size_MHz": 21.4, "highest_NQR_line_MHz": 10.7}, "Cl2": {"Vzz_1e21_V_per_m2": 7.75, "asymmetry": 0.0, "Vzz_axis": "along c (towards a neighbouring Cr)", "isotope": "35Cl", "quadrupole_coupling_size_MHz": 15.3, "highest_NQR_line_MHz": 7.65}}}, "structure": {"cell": {"a": 5.114, "c": 16.462}, "sites": [["Cs", "4e", 0, 0, 0.3576], ["Cr", "2a", 0, 0, 0], ["Cl", "4c", 0, 0.5, 0], ["Cl", "4e", 0, 0, 0.1474]], "relaxed_in": "r²SCAN+U+rVV10 (U = 1 eV on Cr)", "starting_structure": "a calculated one from the Materials Project"}, "ground_state": {"method": "r²SCAN+U+rVV10", "program": "dft", "energy_above_hull_meV_per_atom": 15, "magnetic_order": "ferromagnetic", "kind_of_order_is_decided_in_this_method": false}, "notes_on_the_results": {"notes": ["By Löwdin's projections, Cl1's p orbital along the axis of Vzz holds 1.76 electrons, and the two across it 1.86 each on average; Cl2's p orbital along the axis of Vzz holds 1.76 electrons, and the two across it 1.87 each on average. These counts move charge from anions to cations, so they compare only between sites with like neighbours, and to about 0.03 electron. In our tests an imbalance of under 0.2 electron followed the gradient poorly.", "At Cs and Cr, a coarser mesh of k-points may change the gradient by up to a quarter, or by 0.04 × 10²¹ V/m² where it is small.", "The remaining notes are on the crystal's structure and ground state.", "The crystal lies 15 meV per atom above another structure of this formula, one built by analogy with a form of Rb₂CrCl₄, in space group Cmce.", "The magnetic order is undecided, since the lowest states are too close to rank with confidence.", "The Cr ions lie on a symmetry axis and, by a rough count from the net moment, may have their d level partly filled, and no run started from a Jahn–Teller distortion that alternates from ion to ion. So r²SCAN+U+rVV10 could have missed a gap that needs such a distortion, or an order of the orbitals or charges.", "The electrons with a U may settle in several states, and this is the lowest that a search found in this cell.", "The crystal comes out as a metal with its U, which suits insulators: a U favours moments, and an order of charges or orbitals that would open a gap can be missed."]}, "run_times": {"this_property": ["r²SCAN+U+rVV10 single point with electric field gradients, 2 runs (7 atoms, spin-polarised): 21 s (972 k-points) and 36 s (1,944 k-points) on 16 vCPUs (AMD EPYC).", "r²SCAN+U+rVV10 single point (7 atoms, 392 k-points, spin-polarised): 18 s on 16 vCPUs (AMD EPYC).", "Together these used 20 vCPU-minutes."]}}